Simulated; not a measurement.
{"formula": "Ir2VTe6", "space_group": "C2/m", "property": "relaxed structure and formation energy", "method": {"name": "r²SCAN", "program": "our DFT code", "known_error": "On magnetic metals in our tests, it missed measured formation enthalpies by 0.08 eV per atom and volumes by 2% on average. Its competing phases and elements may have used any of our builds. Put on one zero, their energies agreed within 0.13 meV per atom in nine of ten, but about one magnetic run in fifty ended in another state."}, "notes": ["A learned potential took the relaxation's first steps, and DFT finished it. No distortion of lower symmetry was looked for, except any that an order of spins or orbitals brings, so the crystal may be unstable against one.", "The values with spin–orbit coupling rest on a further run, with no atom moved and the spins started along c. All the others leave it out. In our tests on six compounds, our DFT code and VASP differed by 0.01 eV per atom on average in the coupling's effect on the formation energy.", "The hull is built from a list of measured and predicted phases of these elements, in the same method. Most of those were relaxed by a learned potential and then loosely by DFT, which in a few left the potential's cell as it was.", "In our tests the cohesive energies of 22 transition metals missed by 0.4 eV per atom on average, and a compound carries its elements' errors in proportion.", "A label such as Te1 counts that element's sites, in the structure's order.", "The formation energy is relative to fcc Ir, bcc V and trigonal Te.", "Our list of phases has no other structure of this formula, so none was compared.", "A non-collinear magnetic order, of which none was calculated, may be lower.", "r²SCAN can give a metal moments that are too large, or that the real one lacks, and can choose the wrong order."], "caution": "Some of these results are doubtful; see the notes after them.", "structure": {"cell": {"a": 20.133, "b": 4.05, "c": 5.53, "beta": 90.97}, "sites": [["Ir", "4i", 0.3382, 0, 0.4768], ["V", "2a", 0, 0, 0], ["Te", "4i", 0.1205, 0, 0.7908], ["Te", "4i", 0.2148, 0, 0.2736], ["Te", "4i", 0.4545, 0, 0.7062]], "relaxed_in": "r²SCAN", "before_relaxation": {"source": "a calculated one from the Open Quantum Materials Database", "space_group": "C2/m", "cell": {"a": 20.055, "b": 4.042, "c": 5.527, "beta": 90.81}, "sites": [["Ir", "4i", 0.3385, 0, 0.4813], ["V", "2a", 0, 0, 0], ["Te", "4i", 0.1176, 0, 0.7867], ["Te", "4i", 0.2157, 0, 0.2678], ["Te", "4i", 0.4548, 0, 0.7167]]}}, "values": {"formation_energy_eV_per_atom": -0.38, "energy_above_hull_meV_per_atom": 31, "cohesive_energy_eV_per_atom": 4.0, "band_gap_eV": 0.0, "states_at_fermi_level_per_eV_per_atom": 0.24, "unenhanced_sommerfeld_coefficient_mJ_per_K2_per_mol_of_atoms": 0.56, "density_g_per_cm3": 8.85, "volume_Å3_per_atom": 25.05, "magnetic_order": "antiferromagnetic", "kind_of_order_is_decided_in_this_method": true, "net_moment_μB_per_formula_unit": 0.0, "formation_energy_with_spin_orbit_eV_per_atom": -0.366, "band_gap_with_spin_orbit_eV": 0.0, "states_at_fermi_level_with_spin_orbit_per_eV_per_atom": 0.26, "dimensions_of_bonding": 3, "is_polar": false, "nearest_neighbours_Å": {"Ir–Te": 2.64, "V–Te": 2.7}, "neighbours": {"Ir": "6 Te at 2.64 to 2.71 Å [IrTe₆ octahedron, angles 81 to 100°]", "V": "6 Te (2 at 2.70 and 4 at 2.74 Å) [VTe₆ octahedron, angles 85 to 95°]", "Te1": "2 Ir at 2.65 Å and 1 V at 2.70 Å", "Te2": "3 Ir (2 at 2.68 and 1 at 2.71 Å)", "Te3": "1 Ir at 2.64 Å, 2 V at 2.74 Å and 1 Te at 2.95 Å"}, "lowest_mixture_of_other_formulas": [{"formula": "IrTe2", "space_group": "Pnma", "share_of_atoms": 0.667, "formation_energy_eV_per_atom": -0.346, "structure_is_from": "the Materials Project"}, {"formula": "VTe2", "space_group": "Pa-3", "share_of_atoms": 0.333, "formation_energy_eV_per_atom": -0.54, "structure_is_by_analogy": true}], "energy_above_that_mixture_meV_per_atom": 31}, "notes_on_the_results": {"notes": ["The states at the Fermi level are averaged over about 0.1 eV. Its bands overlap so little that this average may be what gives it most of them, so they and the Sommerfeld coefficient are only rough.", "Through its 6 Te, Ir shares edges with 4 Ir, and corners with 4 V. Through its 6 Te, V shares edges with 2 V, and corners with 8 Ir.", "The IrTe₂ in the mixture lies 37 meV per atom below a measured form, which is in space group P-3m1 (COD 9009106).", "It has no gap, as the valence and conduction bands overlap, by at least 0.07 eV.", "With spin–orbit coupling it has no gap, as the valence and conduction bands overlap by at least 0.08 eV. Without it there is none, as they overlap by at least 0.07 eV. The two overlaps come from different k-points, so a change in them needn't all be the coupling's."]}, "run_times": {"relaxation_and_ground_state": ["The learned potential PET-OMat, first guess at the structure, which DFT may not use (9 atoms): 11 s on 4 vCPUs (AMD EPYC).", "Our DFT code, r²SCAN single point, 2 runs (9 atoms): 13 s (48 k-points, spin-polarised) and 13 s (160 k-points, light settings) on 4 vCPUs (AMD EPYC).", "Our DFT code, r²SCAN single point, 13 runs (spin-polarised): from 8 s (9 atoms, 160 k-points, light settings) to 61 s (18 atoms, 240 k-points) on 16 vCPUs (AMD EPYC), summing to 5.7 min.", "Our DFT code, r²SCAN relaxation, 4 runs (spin-polarised): from 20 s (9 atoms, 200 k-points, 8 steps) to 68 s (18 atoms, 96 k-points, 6 steps) on 16 vCPUs, summing to 2.8 min.", "Our DFT code, r²SCAN single point with band energies, 3 runs (18 atoms, 240 k-points, spin-polarised): from 42 s (bands at 30 k-points) to 98 s (bands at 157 k-points) on 16 vCPUs (AMD EPYC), summing to 3.1 min.", "Our DFT code, r²SCAN single point with density of states (18 atoms, 48 k-points, 384-point k-mesh for the density of states, spin-polarised): 47 s on 16 vCPUs (AMD EPYC).", "Our DFT code, r²SCAN+SOC single point with density of states (18 atoms, 48 k-points, 384-point k-mesh for the density of states): 5.1 min on 16 vCPUs (Intel Xeon).", "Our DFT code, r²SCAN+SOC single point with band energies (18 atoms, 48 k-points, bands at 12 k-points): 52 s on 16 vCPUs (AMD EPYC).", "Together these used 4.9 vCPU-hours."]}}